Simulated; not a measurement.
{"series": "CO2* → CO* + O* on NiSi(111)", "what_changes": "the layer that covers the face", "about": "These values are gathered from the members' own records, and the series may have further members that aren't given here. A pair of members is compared in the methods that have both. The methods disagree on it if two put it in opposite orders, each by more than any stated margin, and it's otherwise too close to tell if one is within that margin. Signs are counted likewise. A percentage is null where the mean size is within the margin. Agreement between methods doesn't show that they're right.", "quantities": [{"quantity": "the top above the free molecule, in eV", "methods_and_checks": ["Plane-wave PAW DFT. rev-vdW-DF2 made the structures and vibrations, from starts that learned potentials proposed, and r²SCAN+rVV10, optB88-vdW and RPBE are single points on those structures. optB88-vdW is close kin to rev-vdW-DF2, so their agreement shows little. RPBE has no dispersion, so it binds large fragments too weakly, to the slab and to each other. A star marks what is adsorbed. Energies are electronic, with no zero-point energy unless they say so. PET-MAD ran with D3 dispersion. A covered cell keeps its whole layer, and no barrier to getting through that is counted. Against 15 barriers of small molecules on Ru, Rh, Ir and NiAl, derived from measurements (three are those of functionals that match molecular beams, one of them RPBE), the mean absolute error was 0.41 eV (46% of the mean size) in rev-vdW-DF2, 0.50 (55%) in r²SCAN+rVV10, 0.35 (39%) in optB88-vdW and 0.16 (18%) in RPBE. On average rev-vdW-DF2 put the 7 from the gas 0.56 eV (77%) too low, the 5 splittings on the surface 0.29 eV (31%) too low and the 3 recombinations 0.28 eV (22%) too high. In rev-vdW-DF2, 29 differences between them of over 0.2 eV (0.87 on average) were 58% off, and 86% had the right sign. So rev-vdW-DF2 missed our pass mark (0.2 eV and 25%, with differences under 50% off and 85% right in sign). RPBE met it. Trends between faces are barely tested. No measured case had a halogen, a precursor or a large ligand, or was on Mo or a silicide. That check is of clean faces. Among spectators only two values were checked, water's binding among O on Ru and CO's barrier to burning among O on Rh (with 0.44 of a layer, against the measured 0.5), and the mean absolute error was 0.18 eV (20% of the mean size) in rev-vdW-DF2, 0.33 (37%) in r²SCAN+rVV10, 0.18 (21%) in optB88-vdW and 0.27 (30%) in RPBE. These are too few for a pass."], "members": [{"member": "none", "rev-vdW-DF2": -0.35, "r²SCAN+rVV10": -0.48, "optB88-vdW": -0.41, "RPBE": 0.25}, {"member": "CO*, 10 in the cell, or 8.6 a nm²", "note": "Its own record lists doubts.", "rev-vdW-DF2": 0.01, "r²SCAN+rVV10": -0.01, "optB88-vdW": -0.07, "RPBE": 0.98}], "agreement": {"margin": 0.05, "all methods but RPBE": {"on_each_member's_sign": {"agree": 1, "disagree": 0, "too_close_to_tell": 1}, "on_each_pair's_order": {"agree": 1, "disagree": 0}}, "all methods": {"on_each_member's_sign": {"agree": 0, "disagree": 2}, "on_each_pair's_order": {"agree": 1, "disagree": 0}}, "r²SCAN+rVV10 against rev-vdW-DF2": {"on_each_member's_sign": {"agree": 1, "disagree": 0, "too_close_to_tell": 1}, "on_each_pair's_order": {"agree": 1, "disagree": 0}, "mean_difference": -0.075, "mean_absolute_difference_as_percent_of_the_mean_size": 41.7, "mean_absolute_difference_in_changes_between_members_as_percent_of_their_mean_size": 30.6}, "optB88-vdW against rev-vdW-DF2": {"on_each_member's_sign": {"agree": 1, "disagree": 0, "too_close_to_tell": 1}, "on_each_pair's_order": {"agree": 1, "disagree": 0}, "mean_difference": -0.07, "mean_absolute_difference_as_percent_of_the_mean_size": 38.9, "mean_absolute_difference_in_changes_between_members_as_percent_of_their_mean_size": 5.6}, "RPBE against rev-vdW-DF2": {"on_each_member's_sign": {"agree": 0, "disagree": 1, "too_close_to_tell": 1}, "on_each_pair's_order": {"agree": 1, "disagree": 0}, "mean_difference": 0.785, "mean_absolute_difference_as_percent_of_the_mean_size": 436.1, "mean_absolute_difference_in_changes_between_members_as_percent_of_their_mean_size": 102.8}}}]}